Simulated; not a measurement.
{"formula": "Ba3SrGa2", "space_group": "Pmc2_1", "property": "electric field gradients and quadrupole couplings", "method": {"name": "r²SCAN", "program": "dft", "known_error": "These runs use the DFT code's usual PAW data, as the ground state did."}, "notes": ["The gradients are for atoms at rest. Vzz is the tensor's principal value of largest size. A coupling is the size of eQVzz/h, for the isotope's tabulated quadrupole moment Q (Stone, IAEA, INDC(NDS)-0833, 2021). A site's number counts its element's sites in the structure's order.", "The gradients are those of the magnetic state, whose order, uneven filling of the orbitals or slight distortion can give a site a gradient or an asymmetry that the structure's symmetry forbids. Where it makes a site's atoms differ, the largest is given. An NQR line leaves out the hyperfine field of that order, which would split it."], "caution": "Some of these results are doubtful; see the notes after them.", "values": {"sites": {"Ba1": {"Vzz_1e21_V_per_m2": 3.58, "asymmetry": 0.89, "isotope": "137Ba", "quadrupole_coupling_size_MHz": 20.4, "highest_NQR_line_MHz": 11.5}, "Ba2": {"Vzz_1e21_V_per_m2": 3.97, "asymmetry": 0.81, "isotope": "137Ba", "quadrupole_coupling_size_MHz": 22.7, "highest_NQR_line_MHz": 12.5}, "Ba3": {"Vzz_1e21_V_per_m2": -5.13, "asymmetry": 0.01, "isotope": "137Ba", "quadrupole_coupling_size_MHz": 29.3, "highest_NQR_line_MHz": 14.6}, "Sr": {"Vzz_1e21_V_per_m2": 0.99, "asymmetry": 0.5, "isotope": "87Sr", "quadrupole_coupling_size_MHz": 7.3, "highest_NQR_line_MHz": 1.19}, "Ga1": {"Vzz_1e21_V_per_m2": -4.61, "asymmetry": 0.98, "isotope": "69Ga", "quadrupole_coupling_size_MHz": 19.0, "highest_NQR_line_MHz": 11.0}, "Ga2": {"Vzz_1e21_V_per_m2": 3.07, "asymmetry": 0.12, "Vzz_axis": "at 22° to its shortest bond (to Ba)", "isotope": "69Ga", "quadrupole_coupling_size_MHz": 12.7, "highest_NQR_line_MHz": 6.36}}}, "structure": {"cell": {"a": 5.634, "b": 10.467, "c": 8.047}, "sites": [["Ba", "2a", 0, 0.0749, 0], ["Ba", "2a", 0, 0.3293, 0.3572], ["Ba", "2b", 0.5, 0.17, 0.6746], ["Sr", "2b", 0.5, 0.4302, 0.0302], ["Ga", "2a", 0, 0.3565, 0.7793], ["Ga", "2b", 0.5, 0.1513, 0.2509]], "relaxed_in": "r²SCAN", "starting_structure": "a calculated one from the Alexandria database"}, "ground_state": {"method": "r²SCAN", "program": "dft", "energy_above_hull_meV_per_atom": null, "magnetic_order": "antiferromagnetic", "kind_of_order_is_decided_in_this_method": false}, "notes_on_the_results": {"notes": ["By Löwdin's projections in the DFT code, Ga1's p orbital along the axis of Vzz holds 0.89 electrons, and the two across it 0.73 each on average; Ga2's p orbital along the axis of Vzz holds 0.72 electrons, and the two across it 0.81 each on average. These counts move charge from anions to cations, so they compare only between sites with like neighbours, and to about 0.03 electron. In our tests an imbalance of under 0.2 electron followed the gradient poorly.", "At Ba1, Ba2, Ba3 and Sr, a coarser mesh of k-points may change the gradient by up to a quarter, or by 0.04 × 10²¹ V/m² where it is small.", "Where the asymmetry is near 1, Vzz's sign and axis say little.", "The remaining notes are on the crystal's structure and ground state.", "The magnetic order is undecided, since the lowest states are too close to rank with confidence. DFT often gives a metal weak moments that the real one lacks, so this one's may not be real.", "We don't give the energy above the hull, which is in doubt."]}, "run_times": {"this_property": ["r²SCAN single point with electric field gradients (24 atoms, 192 k-points, spin-polarised): 4.3 min on 16 vCPUs (Intel Xeon).", "r²SCAN single point with electric field gradients on a coarser k-mesh as a check (24 atoms, 100 k-points, spin-polarised): 2.4 min on 16 vCPUs (Intel Xeon).", "r²SCAN single point, 2 runs (24 atoms, 100 k-points, spin-polarised): 3.3 to 8.0 min each on 16 vCPUs (AMD EPYC).", "Together these used 4.8 vCPU-hours."]}}